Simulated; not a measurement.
{"formula": "GeSi7", "space_group": "P-43m", "property": "shifts of the vibrations at Γ with pressure", "method": {"name": "harmonic modes at Γ, from force constants by perturbation theory in r²SCAN, in cells with 2% less and more volume, with the shape and atoms relaxed", "program": "The DFT code, with our own scripts for the modes and their slopes", "known_error": "In our tests on 14 insulators without moments, half of 62 measured slopes, all under 10 cm⁻¹ per GPa, were met within 0.4, and nine in ten within 1.1."}, "notes": ["A Grüneisen parameter is −d ln ν/d ln V, and a slope is that times the frequency over the bulk modulus, both at zero pressure and 0 K.", "In our tests, two codes' Grüneisen parameters differed by up to 0.15 for lines above 170 cm⁻¹, and mostly by up to 0.4 for those from 90 to 150, and none under 90 was compared. For a line near 90 cm⁻¹ that pressure softens fast, they were −5.9 and −4.4.", "Polar modes are taken at their transverse frequencies."], "values": {"highest_mode_slope_cm-1_per_GPa": 5.6, "highest_mode_gruneisen_parameter": 1.04, "least_gruneisen_parameter_of_modes_from_50_cm-1": -1.5, "modes": [{"frequency_cm-1": 129, "symmetry": "T2", "allowed_in": "Raman and infrared", "gruneisen_parameter": -1.5, "slope_cm-1_per_GPa": -2.1, "kinetic_energy_and_motion": "Si 61%, Ge 39%"}, {"frequency_cm-1": 158, "symmetry": "T1", "allowed_in": "neither Raman nor infrared", "gruneisen_parameter": -1.4, "slope_cm-1_per_GPa": -2.4, "kinetic_energy_and_motion": "Si 100%"}, {"frequency_cm-1": 345, "symmetry": "T2", "allowed_in": "Raman and infrared", "gruneisen_parameter": 1.03, "slope_cm-1_per_GPa": 3.8, "kinetic_energy_and_motion": "Si 69%, Ge 31%; stretches Ge–Si"}, {"frequency_cm-1": 410, "symmetry": "A1", "allowed_in": "Raman", "gruneisen_parameter": 0.97, "slope_cm-1_per_GPa": 4.2, "kinetic_energy_and_motion": "Si 100%; stretches Ge–Si"}, {"frequency_cm-1": 415, "symmetry": "E", "allowed_in": "Raman", "gruneisen_parameter": 1.01, "slope_cm-1_per_GPa": 4.5, "kinetic_energy_and_motion": "Si 100%"}, {"frequency_cm-1": 440, "symmetry": "T2", "allowed_in": "Raman and infrared", "gruneisen_parameter": 1.32, "slope_cm-1_per_GPa": 6.2, "kinetic_energy_and_motion": "Si 98%; stretches Si–Si"}, {"frequency_cm-1": 456, "symmetry": "T1", "allowed_in": "neither Raman nor infrared", "gruneisen_parameter": 1.53, "slope_cm-1_per_GPa": 7.4, "kinetic_energy_and_motion": "Si 100%; stretches Si–Si"}, {"frequency_cm-1": 507, "symmetry": "T2", "allowed_in": "Raman and infrared", "gruneisen_parameter": 1.04, "slope_cm-1_per_GPa": 5.6, "kinetic_energy_and_motion": "Si 99%; stretches Si–Si"}], "bulk_modulus_GPa": 94}, "structure": {"cell": {"a": 5.469}, "sites": [["Ge", "1a", 0, 0, 0], ["Si", "3c", 0, 0.5, 0.5], ["Si", "4e", 0.2525, 0.2525, 0.2525]], "relaxed_in": "r²SCAN", "starting_structure": "a calculated one from the Materials Project"}, "ground_state": {"method": "r²SCAN", "program": "dft", "energy_above_hull_meV_per_atom": 4, "magnetic_order": "none"}, "notes_on_the_results": {"notes": ["A separate calculation of its harmonic spectrum, by frozen waves, found no imaginary mode at its own wavevectors.", "The remaining notes are on the crystal's structure and ground state.", "At its size, the gap in r²SCAN is typically 20 to 40% too narrow, by our tests, and can be under half the real one."]}, "run_times": {"this_property": ["r²SCAN relaxation in a fixed cell, 3 runs (8 atoms, 256 k-points, 1 step): 4 to 7 s each on 4 vCPUs, summing to 16 s.", "r²SCAN DFPT Γ-point phonons with their ground state, 3 runs (8 atoms, 256 k-points): 11 to 14 s each on 16 vCPUs (AMD EPYC), summing to 38 s.", "Together these used 11 vCPU-minutes."]}}